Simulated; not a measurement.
{"formula": "YNiSn3", "space_group": "Pbcm", "property": "orbital make-up of the electronic states", "method": {"name": "r²SCAN, with Löwdin's projections of the states", "program": "our DFT code", "known_error": "In our tests on 61 crystals, our DFT code and VASP agreed within 0.05 eV on a centre and 1 point on a share nine times in ten, but another choice of orbitals often changes a share by 10 to 60% of itself, and typically moves a centre by 0.1 eV, or by 0.3 for an early metal's d and 0.7 for a metal's p."}, "notes": ["Our DFT code projects the states on free atoms' orbitals, made orthogonal by Löwdin's method, and our own script averages over energy, so counts and shares are approximate.", "A shell's centre is the mean energy of the middle 80% of its filled states, over all its element's atoms, and its marks are the means around their 10% and 90% points. Its count includes its share of the bonds, so a formally empty shell has one too.", "Energies are from the Fermi level, and states are counted down to −12 eV, or −17 for Y 4d, Sn 5s and Sn 5p. A shell may have gaps between its marks, so its centre is a mean and needn't be a level. Weight in a distant band can pull a mark far out, and the centre too.", "Densities of states are of both spins, and are converged to about 5%, except beside narrow peaks and in dips. Those at the Fermi level are averaged over about 0.1 eV, so beside a steep edge they take in its tail.", "The rest of the states lies in shells that aren't named, such as most elements' outer s, or in no orbital, as between the atoms. Most metals' empty p shells aren't projected on, so their neighbours' counts and shares take in part of that weight.", "The d shell of Y is wide enough to take in part of the neighbours' states, so its weight in the filled states and at the Fermi level can be too high.", "These states are calculated without spin–orbit coupling, which would split Sn 5p."], "caution": "The crystal's structure or ground state is in some doubt; see the notes after the results.", "values": {"filled_shells": {"Y 4d": {"electrons_per_atom": 2.2, "centre_eV": -2.11, "lower_mark_eV": -6.8, "upper_mark_eV": -0.3}, "Ni 3d": {"electrons_per_atom": 8.9, "centre_eV": -2.02, "lower_mark_eV": -3.2, "upper_mark_eV": -0.9}, "Sn 5s": {"electrons_per_atom": 1.5, "centre_eV": -7.25, "lower_mark_eV": -9.8, "upper_mark_eV": -3.1}, "Sn 5p": {"electrons_per_atom": 2.7, "centre_eV": -2.77, "lower_mark_eV": -7.1, "upper_mark_eV": -0.6}}, "states_at_the_fermi_level_per_eV_per_atom": 0.46, "mean_states_per_eV_per_atom_in_ranges_from_the_fermi_level": {"−1.5 to 0 eV": 0.72, "−0.3 to 0 eV": 0.45, "0 to 0.3 eV": 0.53, "0 to 1.5 eV": 0.37}, "shares_at_the_fermi_level_percent": {"Sn 5p": 44, "Y 4d": 29, "Ni 3d": 18, "Sn 5s": 5, "the rest": 4}, "states_at_the_fermi_level_per_eV_per_atom_of_its_element": {"Y 4d": 0.67, "Ni 3d": 0.41, "Sn 5s": 0.039, "Sn 5p": 0.34}}, "structure": {"cell": {"a": 12.462, "b": 6.067, "c": 5.969}, "sites": [["Y", "4d", 0.1998, 0.0108, 0.25], ["Ni", "4c", 0.3938, 0.25, 0], ["Sn", "4c", 0.9989, 0.25, 0], ["Sn", "4d", 0.2827, 0.517, 0.25], ["Sn", "4d", 0.4487, 0.9105, 0.25]], "relaxed_in": "r²SCAN", "starting_structure": "a calculated one from the Alexandria database"}, "ground_state": {"method": "r²SCAN", "program": "our DFT code", "energy_above_hull_meV_per_atom": 55, "magnetic_order": "none"}, "notes_on_the_results": {"notes": ["Within 1.5 eV of the Fermi level the density of states, per eV and atom and averaged over about 0.1 eV, is highest (1.00) at the lower end of that range. Within 1.5 eV of the Fermi level it is lowest (0.26) at +1.45 eV.", "The remaining notes are on the crystal's structure and ground state.", "Another structure of this formula, one built by analogy with a form of YNiGe₃, in space group Cmmm, lies 41 meV per atom below the crystal."]}, "run_times": {"this_property": ["Our DFT code, r²SCAN single point with density of states (20 atoms, 108 k-points, 726-point k-mesh for the density of states): 1.7 min on 16 vCPUs (Intel Xeon)."]}}